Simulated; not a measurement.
{"formula": "Cr4ZnAlC2", "space_group": "P-6m2", "property": "electric field gradients and quadrupole couplings", "method": {"name": "r²SCAN", "program": "dft", "known_error": "In our tests on 74 crystals, none a known magnet or with a U, 83 quadrupole couplings lay typically 10% from the measured ones, but small ones can be far off, and in four salts with nearly degenerate d orbitals Fe's Mössbauer splittings were mostly 1.6 to 3 times too large."}, "notes": ["The gradients are for atoms at rest. Vzz is the tensor's principal value of largest size. A coupling is the size of eQVzz/h, for the isotope's tabulated quadrupole moment Q (Stone, IAEA, INDC(NDS)-0833, 2021). A site's number counts its element's sites in the structure's order.", "The gradients are those of the magnetic state, whose order, uneven filling of the orbitals or slight distortion can give a site a gradient or an asymmetry that the structure's symmetry forbids. Where it makes a site's atoms differ, the largest is given. An NQR line leaves out the hyperfine field of that order, which would split it.", "The remaining notes are on the crystal's structure and ground state.", "r²SCAN puts the magnetic metals Cr, Fe and Co too low in energy beside many of their compounds, so one that has been made can seem unstable, most of all where that element is among its competing phases.", "r²SCAN can give a metal moments that are too large, or that the real one lacks, and can choose the wrong order."], "caution": "Some of these results are doubtful; see the notes after them.", "values": {"sites": {"Cr1": {"Vzz_1e21_V_per_m2": 1.11, "asymmetry": 0.06, "isotope": "53Cr", "quadrupole_coupling_size_MHz": 4.02, "highest_NQR_line_MHz": 2.01}, "Cr2": {"Vzz_1e21_V_per_m2": 0.93, "asymmetry": 0.19, "isotope": "53Cr", "quadrupole_coupling_size_MHz": 3.37, "highest_NQR_line_MHz": 1.69}, "Zn": {"Vzz_1e21_V_per_m2": -6.75, "asymmetry": 0.01, "isotope": "67Zn", "quadrupole_coupling_size_MHz": 19.9, "highest_NQR_line_MHz": 5.97}, "Al": {"Vzz_1e21_V_per_m2": -3.32, "asymmetry": 0.02, "Vzz_axis": "along c", "isotope": "27Al", "quadrupole_coupling_size_MHz": 11.8, "highest_NQR_line_MHz": 3.53}, "C": {"Vzz_1e21_V_per_m2": 0.53, "asymmetry": 0.26}}}, "structure": {"cell": {"a": 2.849, "c": 12.833}, "sites": [["Cr", "2g", 0, 0, 0.3361], ["Cr", "2h", "1/3", "2/3", 0.1653], ["Zn", "1a", 0, 0, 0], ["Al", "1d", "1/3", "2/3", 0.5], ["C", "2i", "2/3", "1/3", 0.2503]], "relaxed_in": "r²SCAN", "starting_structure": "a calculated one, made by putting other elements into a structure from the Materials Project or the Crystallography Open Database and relaxing it with the learned potential PET-OMat"}, "ground_state": {"method": "r²SCAN", "program": "dft", "energy_above_hull_meV_per_atom": 38, "magnetic_order": "antiferromagnetic"}, "notes_on_the_results": {"notes": ["By Löwdin's projections, Al's p orbital along the axis of Vzz holds 0.95 electrons, and the two across it 0.67 each on average. These counts move charge from anions to cations, so they compare only between sites with like neighbours, and to about 0.03 electron. In our tests such counts followed large changes of a gradient, but not always those of about 10%.", "At Cr1, Cr2, Zn and C, a coarser mesh of k-points may change the gradient by up to a quarter, or by 0.04 × 10²¹ V/m² where it is small.", "The remaining notes are on the crystal's structure and ground state.", "In its magnetic order, a distortion strains the crystal by up to 0.4% and shifts atoms by up to 0.04 Å, which is averaged out in the structure that is given."]}, "run_times": {"this_property": ["r²SCAN single point with electric field gradients, 2 runs (16 atoms, spin-polarised): 43 s (480 k-points) and 99 s (1,296 k-points) on 16 vCPUs (AMD EPYC).", "r²SCAN single point (16 atoms, 480 k-points, spin-polarised): 60 s on 16 vCPUs (AMD EPYC).", "Together these used 54 vCPU-minutes."]}}